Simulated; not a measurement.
{"defect": "a dangling bond on Si, backed by three Si (a model of the Pb1 centre)", "passivant": "SH", "place": "0.7 Å into the Si from interface 2, Si(001) under SiO₂", "stack": "SiO₂ on Si(001)", "series": ["one dangling bond's passivants (at H136, a dangling bond on Si, backed by three Si (a model of the Pb1 centre)) in a stack of SiO₂ on Si(001), by the passivant", "SH on the dangling bonds in a stack of SiO₂ on Si(001)"], "model": "The clean cell has 258 atoms and is 12.2 × 12.2 Å in the plane. It repeats 18 Å of Si and 12 Å of amorphous SiO₂, with no vacuum. In the plane the Si has r²SCAN's lattice constant (a = 5.444 Å). The film is one small, fully bonded network of about 2.3 g/cm³, which stands in for the glass. The channel's atoms with one, two and three bonds to O number 2, 6 and 2 at interface 1, and 4, 5 and 2 at interface 2. The cell is one of 48 networks that were annealed by switching bonds under a model of springs, with six H atoms on chosen sorts of site. The learned potential PET-MAD relaxed the lowest, and r²SCAN chose among eight for a low energy, a clean gap, a small field in the channel and a usual density. The cell was aged until 47 anneals and pushes with PET-MAD proposed nothing that r²SCAN put 0.01 eV lower. r²SCAN then relaxed its atoms and its period. A real interface has many local structures, and this is only one.", "method": "Plane-wave PAW DFT in our DFT code, with waves that fade out about a cutoff of 510 eV and end at 561, the one k-point (¼, ¼, ¼) and 0.01 eV of Gaussian smearing. The meta-GGA r²SCAN and the screened hybrid HSE06 each relaxed all the atoms, at a fixed lattice. The learned potential PET-MAD, which knows no charge, relaxed 12 starts of the bare defect and 50 with the passivant, and proposed their forms. Rough neutral single points, and then the relaxed states' orbitals, suggested which charges could be stable with the Fermi level between about -1.6 and 2.7 eV on HSE06's scale below. No charge past ±4 was tried, nor past ±2 in a cell that differs from the clean one only by an O atom or an added H. r²SCAN relaxed the likeliest forms, and any that were built by rule, with the charge +1, 0 or −1 when bare and 0 with the passivant. In each charge that the passivated one held, it also relaxed any new form among the lowest two that another learned potential found from those forms and 32 or more distortions. For the passivated defect that search had two rounds, whose starts and forms are counted together, repeats included. The second had more and other distortions, and handed up to twice as many forms to r²SCAN. HSE06 relaxed the lowest of them, and further starts. Each charge's lowest state was then solved again with a free spin and a search for lower electronic states. A charge counts only if it stays at the defect, and its periodic images are removed by this study's own solution of Komsa and Pasquarello's model for layered dielectrics. The single points are only of the charges that HSE06 holds. So small a cell can't show a shallow level. A layer's band edges are calculated apart, in the same functional on a k-mesh, and lined up by the potential at its inner atoms. They are the bulk material's, and lack a thin layer's confinement, though a monolayer's are those of the lone sheet. A crystal's have r²SCAN's shift from spin–orbit coupling, which nothing else has, and a glass's lie in the tails of its bands. No energy has vibrations or temperature.", "known_errors": "Against 10 measured activation energies of H₂'s reaction with dangling bonds and of the H's loss, with zero-point terms, HSE06 was 0.35 eV off on average (16% of their size). That missed our marks, but beat predicting no change between like cases. The others' mean misses were: HISS 0.36 eV (17%), r²SCAN 0.39 eV (18%). At the Si and Ge of a channel, its barriers counted from H₂ in the gas were on average 0.33 eV too low (21%), and its energies to free an H atom 0.48 eV too high (18%). Some of the measured barriers count from H₂ dissolved in the oxide, which could move that first error by 0.1 eV (6%) either way. Those are all in Si, SiGe, SiC or SiO₂, and no other material's, passivant's or step's energy was checked. r²SCAN's anharmonic X–H stretches were on average 2.6% from 12 measured ones, some of them on free surfaces. That failed our check, as it did no better between like cases than predicting no change. Against 10 measured levels of dangling bonds at Si and SiC under SiO₂, HSE06 was 0.58 eV off on average (28% of the gap). That failed our check, as it did no better between like cases than predicting no change. On Si its +1/0 levels were on average 0.31 eV too low (28%), and its 0/−1 levels 0.13 eV too high (12%). On SiC those of a C adatom over a second-layer C, which may not be the measured centre, were 2.01 eV too high (62%). Against 46 measured levels of main-group defects in bulk crystals, placed in the middle of such stacks' channels, HSE06 gave a value for 43, and was 0.13 eV off on average (7% of the gap). That missed our marks, but beat predicting no change between like cases. Against 24 measured levels of transition metals placed likewise, HSE06 was 0.18 eV off on average (13% of the gap). That passed our check. Against 9 measured levels in insulators, which are less surely assigned, HSE06 gave a value for 7, and was 0.54 eV off on average (8% of the insulator's calculated gap), mostly too low. That missed our marks, but beat predicting no change between like cases. Against 36 measured valence offsets at insulators, HSE06 was 0.73 eV off on average (36% of their size), mostly too low. That missed our marks, but beat predicting no change between like cases. HSE06's isotropic hyperfine couplings were a median of 22% from 9 measured ones. That missed our marks, but beat predicting no change between like cases. This stack's HSE06 barrier for holes from Si into amorphous SiO₂, as a mean over its interfaces, is 0.74 eV (17%) under the median of 4 laboratories' measurements. This stack's HSE06 barrier for electrons from the valence edge of Si into amorphous SiO₂, as a mean over its interfaces, is 0.49 eV (12%) under the median of 2 laboratories' measurements. A 4×4 k-mesh moved r²SCAN's formation energies of seven defects by up to 0.03 eV (about 1%) in a stack on Si that is 12 Å wide, and a Si vacancy's by 0.18 eV (about 5%) in one of 11 Å. The search for forms had one round unless the method says two, and it can miss a lower one, above all in a glass. After one round, a harder search put some charge over 0.1 eV lower in r²SCAN in 18 of 70 random defects, by 0.55 eV on average (19% of those formation energies) and up to 1.3. After two, a third round did so in 8 of 50 others, by 0.47 eV on average (23% of those formation energies) and up to 1.0. A state with fewer than two unpaired electrons had our DFT code's light search for lower electronic states, and its standard one lowered none of 180 such states. In 139 defects, VASP's r²SCAN levels on the same structures differed by 0.02 eV on average (0.8% of the first layer's HSE06 gap). In 73 cases drawn at random, a wider search from another seed found a passivated form over 0.1 eV lower in r²SCAN for 21, by up to 3.44 eV (74% of its binding energy). In 69 cases, VASP's r²SCAN binding energy on the same structures differed by 0.03 eV on average (0.5%).", "notes": ["The stack was built round an H atom at this site, so a larger passivant may have less room than one that was there as the insulator grew.", "In each charge the search preferred forms in which the passivant stays as a cap on that atom. One with other bonds can be lower.", "Bare: At a level outside the gap of Si, one of the two charges would in time give its carrier to those bands. It stays at the defect here, since this thin cell's gap is wider or its own atoms hold it.", "With the passivant: No other charge was run, as no form had an orbital at the defect that could take one in that range. This cell can't show a shallow level.", "With the passivant: The defect may have further levels in its own layer's wider gap, since a charge whose orbital lies in the bands of Si can't be kept on it here.", "With the passivant: In charge 0 it lies 0.4 Å into the amorphous SiO₂ from interface 2, Si(001) under SiO₂."], "conventions": "Edges, levels and orbitals count from each functional's own valence edge of Si, where that layer comes nearest to the bare defect. A built-in field makes that edge vary with depth, which moves any energy that changes the charge. A binding energy is what it takes to remove the passivant, and a reaction energy is negative where passivation gives energy off. A solid element has its r²SCAN structure, a dense k-mesh, and no spin unless it's Cr, Mn, Fe, Co or Ni. An energy at an edge or at mid-gap has the Fermi level there in Si, and each defect in its lowest held charge. Atoms keep their numbers in the clean stack, added ones follow those, and z runs across the layers. Each near atom is at its periodic image nearest the defect, so a bond may cross the cell's edge. An IAO charge is an atom's charge in our DFT code's intrinsic atomic orbitals.", "band_edges_eV": {"HSE06": {"Si": {"valence": 0.0, "conduction": 1.13}, "amorphous SiO₂": {"valence": -3.86, "conduction": 3.61}}, "HISS": {"Si": {"valence": 0.0, "conduction": 1.41}, "amorphous SiO₂": {"valence": -4.38, "conduction": 4.17}}, "TASK": {"Si": {"valence": 0.0, "conduction": 1.0}, "amorphous SiO₂": {"valence": -3.65, "conduction": 4.84}}, "r²SCAN": {"Si": {"valence": 0.0, "conduction": 0.76}, "amorphous SiO₂": {"valence": -3.27, "conduction": 3.1}}, "G₀W₀ from HSE06, in the bulk crystal, on HSE06's scale, with no like correction to the defect's levels": {"known_error": "G₀W₀'s edges aren't shown to be better than the hybrids'. It has no vertex terms or vibrations, its gap of Si is 1.41 eV, or 26% over the 1.12 measured at room temperature, and a start from r²SCAN made seven crystals' gaps 6 to 15% narrower.", "Si": {"valence": -0.55, "conduction": 0.86}}}, "binding_energy_eV": {"against a free SH radical": {"with both in charge 0": {"HSE06": 2.68, "HISS": 2.76, "r²SCAN": 2.81}, "at the valence edge": {"HSE06": 2.68, "HISS": 2.76, "r²SCAN": 2.81}, "at mid-gap": {"HSE06": 2.68, "HISS": 2.76, "r²SCAN": 2.81}, "at the conduction edge": {"HSE06": 2.51, "HISS": 2.64, "r²SCAN": 2.74}}}, "reaction_energy_at_mid-gap_eV": {"exchanging atoms with orthorhombic S₈ and H₂ molecules": {"HSE06": -1.34, "HISS": -1.52, "r²SCAN": -1.37}, "from H₂S, giving off 1/2 H₂": {"HSE06": -0.91, "HISS": -1.03, "r²SCAN": -1.09}}, "effect on the gap of Si": {"bare, it has a deep level in the gap; with the passivant, it is neutral across the gap": ["HSE06", "HISS", "r²SCAN"]}, "lowest_held_charges_as_the_Fermi_level_rises_through_that_gap": {"bare": {"HSE06": ["0", "−1"], "HISS": ["0", "−1"], "TASK": ["0", "−1"], "r²SCAN": ["0", "−1"]}, "passivated": {"HSE06": ["0"], "HISS": ["0"], "r²SCAN": ["0"]}}, "charge_transition_levels_eV": {"bare": {"+1/0": {"HSE06": -0.14, "HISS": -0.06, "TASK": -0.48, "r²SCAN": -0.38}, "0/−1": {"HSE06": 0.95, "HISS": 1.29, "TASK": 0.72, "r²SCAN": 0.69}}, "passivated": "No deep level was found."}, "agreement_of_the_functionals": {"spread_of_the_binding_energy_at_mid-gap": "0.13 eV, or 5% of HSE06's binding energy", "all_give_the_reaction_with_the_elements_one_sign": true, "all_give_one_effect_on_the_gap": true}, "bare_at_mid-gap_in_HSE06": [{"charge": "0", "net_spin_moment_mu_B": 1, "atoms": [{"atom": "Si7", "bonds_angstrom": {"Si17": 2.331, "Si16": 2.35, "Si8": 2.392}, "bond_angles_degrees": [109.7, 110.3, 111.4], "iao_charge": -0.12, "iao_charge_in_the_clean_stack": -0.01}], "largest_move_of_a_host_atom_angstrom": {"within 5 Å": 0.09, "beyond": 0.02}, "hirshfeld_spins": {"Si7": 0.6}, "hyperfine_couplings_MHz": [{"atom": "Si7", "isotope": "Si-29", "isotropic": -285.4, "principal_values": [-432.0, -212.8, -211.3]}, {"atom": "Si28", "isotope": "Si-29", "isotropic": -31.6, "principal_values": [-41.2, -27.4, -26.1]}, {"atom": "Si27", "isotope": "Si-29", "isotropic": -30.4, "principal_values": [-37.9, -27.7, -25.6]}, {"atom": "Si8", "isotope": "Si-29", "isotropic": -6.8, "principal_values": [-12.5, -4.9, -3.1]}], "localised_orbitals": [{"eV": -0.35, "spin": "up", "filling": 1.0, "share_on_the_near_atoms": 0.53, "largest_shares": {"Si7": 0.28, "Si28": 0.04, "Si17": 0.04}}, {"eV": 1.27, "spin": "down", "filling": 0.0, "share_on_the_near_atoms": 0.68, "largest_shares": {"Si7": 0.39}}], "included_correction_for_periodic_images_eV": 0.0}], "passivated_in_HSE06": [{"charge": "0", "net_spin_moment_mu_B": 0, "atoms": [{"atom": "S259", "bonds_angstrom": {"H260": 1.339, "Si7": 2.116}, "bond_angles_degrees": [100.2], "iao_charge": -0.27}, {"atom": "H260", "bonds_angstrom": {"S259": 1.339}, "iao_charge": 0.13}, {"atom": "Si7", "bonds_angstrom": {"S259": 2.116, "Si17": 2.329, "Si16": 2.358, "Si8": 2.403}, "bond_angles_degrees": [90.1, 110.3, 110.7, 111.2, 116.0, 116.9], "iao_charge": 0.1, "iao_charge_in_the_clean_stack": -0.01}], "new_bonds_angstrom": {"Si7–S259": 2.12, "S259–H260": 1.34}, "largest_move_of_a_host_atom_angstrom": {"within 5 Å": 0.22, "beyond": 0.11}, "included_correction_for_periodic_images_eV": 0.0, "near_atoms_angstrom": {"S259": [-0.61, 0.41, -0.22], "H260": [-0.28, -0.59, -1.04], "Si7": [0.89, 0.18, 1.26], "O191": [1.51, 0.17, -2.59], "Si17": [-0.11, 1.86, 2.53], "Si16": [0.94, -1.86, 2.43], "Si8": [3.11, 0.82, 0.61], "O215": [-1.22, -1.7, -2.54], "O209": [2.17, -2.08, -1.34], "O204": [-3.1, -1.33, -0.63], "O205": [1.37, 2.67, -1.67], "O235": [3.33, 1.12, -0.97], "Si143": [-2.73, -1.18, -2.19], "Si170": [2.1, -1.32, -2.76], "O240": [-2.69, 0.35, -2.69], "O257": [-2.42, 3.11, 0.73], "O135": [4.18, -0.32, 0.98], "O229": [1.07, -2.09, -3.76], "O134": [3.63, 2.08, 1.47], "Si163": [-0.55, -2.12, -3.96], "Si27": [2.78, -1.35, 3.81]}}], "hydrogen's_vibrations_in_r²SCAN": {"charge": "0", "stretches_with_only_that_bond's_atoms_moving_per_cm": [{"bond": "S259–H260", "length_angstrom": 1.341, "with_H": {"harmonic": 2679, "anharmonic_fundamental": 2579}, "with_D": {"harmonic": 1924, "anharmonic_fundamental": 1872}}]}, "higher_forms_with_the_passivant": {"charge 0": {"r²SCAN": [{"eV_higher": 0.07, "net_spin_moment_mu_B": 0, "new_bonds_angstrom": {"Si7–S259": 2.15, "S259–H260": 1.34}}]}}, "run_times": ["r²SCAN relaxation in our DFT code, 15 runs (257 to 259 atoms): 66 to 438 s each on 16 vCPUs (AMD EPYC, Intel Xeon, Intel Xeon 6975P-C, Intel Xeon Platinum 8488C).", "search of the defect's forms with the learned potential PET-MAD, 3 runs (257 to 259 atoms): 237 to 459 s each on 16 vCPUs (AMD EPYC).", "r²SCAN single point with a search for lower states in our DFT code, 5 runs (257 to 259 atoms): 102 to 223 s each on 16 vCPUs (AMD EPYC, Intel Xeon).", "r²SCAN rough single points on the proposed forms in our DFT code, 4 runs (257 to 259 atoms): 18 to 205 s each on 16 vCPUs (AMD EPYC).", "HSE06 relaxation in our DFT code (258 atoms): 20 s on one H100.", "HSE06 single point with a search for lower states in our DFT code, 3 runs (257 to 258 atoms): 33 to 40 s each on one H200.", "HSE06 relaxation in our DFT code, 4 runs (257 to 259 atoms): 246 to 451 s each on 16 vCPUs (AMD EPYC, Intel Xeon).", "HSE06 single point with a search for lower states in our DFT code (257 atoms): 34 s on one H100.", "HISS single point with a search for lower states in our DFT code, 3 runs (257 to 258 atoms): 57 to 60 s each on one H200.", "HISS single point with a search for lower states in our DFT code (257 atoms): 69 s on one H100.", "TASK single point with a search for lower states in our DFT code, 4 runs (257 to 258 atoms): 103 to 197 s each on 16 vCPUs (AMD EPYC).", "relaxations with a learned potential, and not DFT, 2 runs (259 atoms): 7 to 11 s each on one shared H100.", "HSE06 single point with a search for lower states in our DFT code (259 atoms): 942 s on 32 vCPUs (Intel Xeon).", "HISS single point with a search for lower states in our DFT code (259 atoms): 532 s on 32 vCPUs (AMD EPYC).", "r²SCAN displacements of hydrogen in our DFT code (259 atoms): 224 s on 16 vCPUs (AMD EPYC)."]}